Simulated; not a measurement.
{"series": "F adatoms on faces of Ru", "what_changes": "the face", "about": "These values are gathered from the members' own records, and the series may have further members that aren't given here. A pair of members is compared in the methods that have both. The methods disagree on it if two put it in opposite orders, each by more than any stated margin, and it's otherwise too close to tell if one is within that margin. Signs are counted likewise. A percentage is null where the mean size is within the margin. Agreement between methods doesn't show that they're right.", "quantities": [{"quantity": "barrier for hopping, in the easiest direction, in eV", "methods_and_checks": ["Plane-wave PAW in the DFT code. Sites and paths were searched on a learned potential that was corrected to each member's first method, and were converged in every semilocal one, while any hybrid's values are single points. A barrier for hopping is the highest saddle on the lowest route that was found from the adatom's lowest site to a copy of it, less that site's energy. On flat faces, mostly of metals, r²SCAN+rVV10's barriers have a median error of 26% against 87 measurements, which misses our mark of 20%."], "members": [{"member": "Ru(0001)", "note": "Its own record lists a doubt.", "r²SCAN+rVV10": 0.093, "PBEsol": 0.097, "RPBE": 0.07}, {"member": "Ru(10-10)", "note": "Its own record lists a doubt.", "PBEsol": 0.114, "r²SCAN+rVV10": 0.154, "RPBE": 0.044}], "agreement": {"margin": 0.02, "all methods": {"on_each_member's_sign": {"agree": 2, "disagree": 0}, "on_each_pair's_order": {"agree": 0, "disagree": 1}}, "PBEsol against r²SCAN+rVV10": {"on_each_member's_sign": {"agree": 2, "disagree": 0}, "on_each_pair's_order": {"agree": 0, "disagree": 0, "too_close_to_tell": 1}, "mean_difference": -0.018, "mean_absolute_difference_as_percent_of_the_mean_size": 17.8, "mean_absolute_difference_in_changes_between_members_as_percent_of_their_mean_size": 72.1}, "RPBE against r²SCAN+rVV10": {"on_each_member's_sign": {"agree": 2, "disagree": 0}, "on_each_pair's_order": {"agree": 0, "disagree": 1}, "mean_difference": -0.0665, "mean_absolute_difference_as_percent_of_the_mean_size": 53.8, "mean_absolute_difference_in_changes_between_members_as_percent_of_their_mean_size": 142.6}}}, {"quantity": "adsorption energy, in eV", "methods_and_checks": ["Plane-wave PAW in the DFT code. Sites and paths were searched on a learned potential that was corrected to each member's first method, and were converged in every semilocal one, while any hybrid's values are single points. An adsorption energy is from the clean slab and the free atom, and is negative where the atom binds. Against 26 measured adsorption energies of metal atoms, nearly all on metals, r²SCAN+rVV10's median error is 26% (0.53 eV; always guessing the measured median gives 15%), and it binds too strongly in 21. That misses our mark of 10%."], "members": [{"member": "Ru(0001)", "note": "Its own record lists a doubt.", "r²SCAN+rVV10": -4.179, "PBEsol": -4.41, "RPBE": -3.751}, {"member": "Ru(10-10)", "note": "Its own record lists a doubt.", "PBEsol": -4.696, "r²SCAN+rVV10": -4.417, "RPBE": -4.039}], "agreement": {"margin": 0.02, "all methods": {"on_each_member's_sign": {"agree": 2, "disagree": 0}, "on_each_pair's_order": {"agree": 1, "disagree": 0}}, "PBEsol against r²SCAN+rVV10": {"on_each_member's_sign": {"agree": 2, "disagree": 0}, "on_each_pair's_order": {"agree": 1, "disagree": 0}, "mean_difference": -0.255, "mean_absolute_difference_as_percent_of_the_mean_size": 5.9, "mean_absolute_difference_in_changes_between_members_as_percent_of_their_mean_size": 20.2}, "RPBE against r²SCAN+rVV10": {"on_each_member's_sign": {"agree": 2, "disagree": 0}, "on_each_pair's_order": {"agree": 1, "disagree": 0}, "mean_difference": 0.403, "mean_absolute_difference_as_percent_of_the_mean_size": 9.4, "mean_absolute_difference_in_changes_between_members_as_percent_of_their_mean_size": 21.0}}}]}